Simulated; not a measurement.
{"formula": "Sr8Rh3RuO16", "space_group": "I-4", "property": "electric field gradients and quadrupole couplings", "method": {"name": "r²SCAN", "program": "dft", "known_error": "In our tests on 74 crystals, none a known magnet or with a U, 83 quadrupole couplings lay typically 10% from the measured ones, but small ones can be far off, and in four salts with nearly degenerate d orbitals Fe's Mössbauer splittings were mostly 1.6 to 3 times too large."}, "notes": ["The gradients are for atoms at rest. Vzz is the tensor's principal value of largest size. A coupling is the size of eQVzz/h, for the isotope's tabulated quadrupole moment Q (Stone, IAEA, INDC(NDS)-0833, 2021). A site's number counts its element's sites in the structure's order.", "The gradients are those of the magnetic state, whose order, uneven filling of the orbitals or slight distortion can give a site a gradient or an asymmetry that the structure's symmetry forbids. Where it makes a site's atoms differ, the largest is given. An NQR line leaves out the hyperfine field of that order, which would split it.", "The remaining notes are on the crystal's structure and ground state.", "Without a U, r²SCAN can turn an insulating oxide or halide with moments into a metal.", "The ground state leaves out spin–orbit coupling, which is strong on Rh and Ru, and can change or remove the moments, and with them the order and any gap.", "r²SCAN can give a metal moments that are too large, or that the real one lacks, and can choose the wrong order."], "caution": "Some of these results are doubtful; see the notes after them.", "values": {"sites": {"Sr1": {"Vzz_1e21_V_per_m2": 5.24, "asymmetry": 0.85, "isotope": "87Sr", "quadrupole_coupling_size_MHz": 38.6, "highest_NQR_line_MHz": 6.04}, "Sr2": {"Vzz_1e21_V_per_m2": 5.24, "asymmetry": 0.85, "isotope": "87Sr", "quadrupole_coupling_size_MHz": 38.7, "highest_NQR_line_MHz": 6.04}, "Sr3": {"Vzz_1e21_V_per_m2": 6.16, "asymmetry": 0.99, "isotope": "87Sr", "quadrupole_coupling_size_MHz": 45.5, "highest_NQR_line_MHz": 6.93}, "Sr4": {"Vzz_1e21_V_per_m2": 5.51, "asymmetry": 0.71, "isotope": "87Sr", "quadrupole_coupling_size_MHz": 40.6, "highest_NQR_line_MHz": 6.49}, "Rh1": {"Vzz_1e21_V_per_m2": 4.02, "asymmetry": 0.0}, "Rh2": {"Vzz_1e21_V_per_m2": 4.02, "asymmetry": 0.0}, "Rh3": {"Vzz_1e21_V_per_m2": -4.42, "asymmetry": 0.0}, "Ru": {"Vzz_1e21_V_per_m2": 0.82, "asymmetry": 0.0, "isotope": "101Ru", "quadrupole_coupling_size_MHz": 9.07, "highest_NQR_line_MHz": 2.72}, "O1": {"Vzz_1e21_V_per_m2": 8.79, "asymmetry": 0.03, "Vzz_axis": "along c (towards a neighbouring Rh)", "isotope": "17O", "quadrupole_coupling_size_MHz": 5.44, "highest_NQR_line_MHz": 1.63}, "O2": {"Vzz_1e21_V_per_m2": 8.79, "asymmetry": 0.03, "Vzz_axis": "along c (towards a neighbouring Rh)", "isotope": "17O", "quadrupole_coupling_size_MHz": 5.44, "highest_NQR_line_MHz": 1.63}, "O3": {"Vzz_1e21_V_per_m2": 8.37, "asymmetry": 0.02, "Vzz_axis": "along c (towards a neighbouring Rh)", "isotope": "17O", "quadrupole_coupling_size_MHz": 5.18, "highest_NQR_line_MHz": 1.55}, "O4": {"Vzz_1e21_V_per_m2": 6.97, "asymmetry": 0.01, "Vzz_axis": "along c (towards a neighbouring Ru)", "isotope": "17O", "quadrupole_coupling_size_MHz": 4.31, "highest_NQR_line_MHz": 1.29}, "O5": {"Vzz_1e21_V_per_m2": 10.8, "asymmetry": 0.01, "Vzz_axis": "at right angles to c (along its bonds to Rh and Ru)", "isotope": "17O", "quadrupole_coupling_size_MHz": 6.66, "highest_NQR_line_MHz": 2.0}, "O6": {"Vzz_1e21_V_per_m2": 12.1, "asymmetry": 0.18, "Vzz_axis": "at right angles to c (towards a neighbouring Rh)", "isotope": "17O", "quadrupole_coupling_size_MHz": 7.5, "highest_NQR_line_MHz": 2.23}}}, "structure": {"cell": {"a": 5.458, "c": 25.783}, "sites": [["Sr", "4e", 0, 0, 0.1755], ["Sr", "4e", 0, 0, 0.3245], ["Sr", "4f", 0, 0.5, 0.074], ["Sr", "4f", 0, 0.5, 0.5734], ["Rh", "2a", 0, 0, 0], ["Rh", "2b", 0, 0, 0.5], ["Rh", "2c", 0, 0.5, 0.25], ["Ru", "2d", 0, 0.5, 0.75], ["O", "4e", 0, 0, 0.08], ["O", "4e", 0, 0, 0.42], ["O", "4f", 0, 0.5, 0.1693], ["O", "4f", 0, 0.5, 0.6714], ["O", "8g", 0.2037, 0.2124, 0.75], ["O", "8g", 0.2019, 0.2981, 0]], "relaxed_in": "r²SCAN", "starting_structure": "a calculated one from the Materials Project"}, "ground_state": {"method": "r²SCAN", "program": "dft", "energy_above_hull_meV_per_atom": 0, "magnetic_order": "ferromagnetic", "kind_of_order_is_decided_in_this_method": false}, "notes_on_the_results": {"notes": ["By Löwdin's projections, O2's p orbital along the axis of Vzz holds 1.51 electrons, and the two across it 1.73 each on average; O5's p orbital along the axis of Vzz holds 1.48 electrons, and the two across it 1.72 each on average; O6's p orbital along the axis of Vzz holds 1.45 electrons, and the two across it 1.72 each on average. These counts move charge from anions to cations, so they compare only between sites with like neighbours, and to about 0.03 electron. In our tests such counts followed large changes of a gradient, but not always those of about 10%.", "At Sr1, Sr2, Sr3, Sr4, Rh1, Rh2, Rh3 and Ru, a coarser mesh of k-points may change the gradient by up to a quarter, or by 0.04 × 10²¹ V/m² where it is small.", "Where the asymmetry is near 1, Vzz's sign and axis say little.", "The remaining notes are on the crystal's structure and ground state.", "The magnetic order is undecided, since the lowest states are too close to rank with confidence."]}, "run_times": {"this_property": ["r²SCAN single point with electric field gradients, 2 runs (28 atoms, spin-polarised): 66 s (128 k-points) and 2.5 min (256 k-points) on 16 vCPUs.", "r²SCAN single point (28 atoms, 392 k-points, spin-polarised): 3.5 min on 16 vCPUs (AMD EPYC).", "Together these used 1.9 vCPU-hours."]}}